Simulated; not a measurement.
{"formula": "Ba2(C3O3N3)(OCN)", "space_group": "P-1", "property": "Seebeck coefficient against doping and temperature", "of": {"carriers": "electrons"}, "method": {"name": "Boltzmann equation at a constant relaxation time, on r²SCAN's bands with spin–orbit coupling", "program": "The DFT code and BoltzTraP2 26.3.1", "known_error": "In our only tests with gaps over 1 eV in r²SCAN, on three oxides and TiCoSb, whose gaps reach 2.2 eV, it fell short of all 14 measured coefficients, typically by a third. Our checks add no k-points between the lines that a note describes, so a value can occasionally be off by several times what they show, above all where many bands cross near an edge, as in a supercell."}, "notes": ["Each mass is that of one parabolic band with as many electrons and the same conductivity or Seebeck coefficient.", "The values without an axis are for grains of all orientations side by side. In so low a symmetry the axes are the conductivity's principal ones, which are found anew at each doping and temperature.", "While one sign of carrier conducts, the coefficient depends on how the relaxation time changes with energy, and not on its length. The second set of values has scattering in proportion to the density of states, which in doped crystals missed measurements by more, nearly always falling short, and sometimes had the wrong sign.", "The highest power factor is sought among the dopings of 10¹⁷ to 10²¹ per cm³ that give the coefficient the carriers' own sign, and leave the Fermi level within 0.5 eV of the gap.", "Doping only moves the Fermi level in the static crystal's bands, which is crude at 10²¹ per cm³. Phonon drag and polarons are left out, and whether the crystal can be so doped or so heated isn't calculated.", "The remaining notes are on the crystal's structure and ground state.", "A real form can lie above another if it is made at high pressure or temperature. DFT can also misrank two forms, as r²SCAN puts rutile above anatase, and hcp Co above bcc.", "The gap in r²SCAN is typically 20 to 30% too narrow, by our tests."], "structure": {"cell": {"a": 6.937, "b": 7.123, "c": 9.141, "alpha": 83.25, "beta": 76.47, "gamma": 61.22}, "sites": [["Ba", "2i", 0.1203, 0.1906, 0.1268], ["Ba", "2i", 0.2399, 0.2156, 0.6227], ["C", "2i", 0.2063, 0.756, 0.5086], ["C", "2i", 0.2271, 0.6935, 0.1537], ["C", "2i", 0.4019, 0.4278, 0.8505], ["C", "2i", 0.4416, 0.3498, 0.2349], ["O", "2i", 0.0345, 0.8471, 0.1361], ["O", "2i", 0.1012, 0.6571, 0.5556], ["O", "2i", 0.2299, 0.3941, 0.8734], ["O", "2i", 0.4526, 0.17, 0.285], ["N", "2i", 0.2366, 0.5074, 0.2138], ["N", "2i", 0.3023, 0.8568, 0.4616], ["N", "2i", 0.3743, 0.6213, 0.7944], ["N", "2i", 0.4055, 0.7314, 0.1167]], "relaxed_in": "r²SCAN", "starting_structure": "a measured one from the Crystallography Open Database"}, "values": {"net_doping_per_cm3": [1e+18, 1e+19, 1e+20, 1e+21], "seebeck_coefficient_microvolt_per_K": {"300 K": [-618, -420, -226, -60], "600 K": [-686, -488, -290, -97], "900 K": [-720, -522, -324, -127]}, "seebeck_coefficient_with_scattering_by_density_of_states_microvolt_per_K": {"300 K": [-577, -379, -189, -28], "600 K": [-649, -450, -253, -62], "900 K": [-686, -488, -289, -92]}, "seebeck_coefficient_by_axis_microvolt_per_K": {"best conducting": {"300 K": [-620, -422, -228, -62], "600 K": [-687, -489, -291, -99], "900 K": [-720, -522, -324, -126]}, "second": {"300 K": [-622, -424, -229, -58], "600 K": [-686, -487, -289, -93], "900 K": [-720, -521, -323, -125]}, "third": {"300 K": [-604, -406, -214, -56], "600 K": [-680, -481, -284, -97], "900 K": [-723, -524, -327, -137]}}, "conductivity_over_relaxation_time_1e18_per_ohm_m_s": {"300 K": [0.016, 0.15, 1.5, 12], "600 K": [0.012, 0.12, 1.2, 9.7], "900 K": [0.0095, 0.095, 0.93, 7.5]}, "conductivity_over_relaxation_time_by_axis_1e18_per_ohm_m_s": {"best conducting": {"300 K": [0.026, 0.26, 2.5, 21], "600 K": [0.021, 0.21, 2.0, 16], "900 K": [0.016, 0.16, 1.6, 13]}, "second": {"300 K": [0.014, 0.14, 1.4, 12], "600 K": [0.012, 0.12, 1.1, 9.0], "900 K": [0.0089, 0.089, 0.87, 6.9]}, "third": {"300 K": [0.0066, 0.066, 0.62, 4.5], "600 K": [0.0049, 0.049, 0.47, 3.6], "900 K": [0.0037, 0.037, 0.36, 2.9]}}, "fermi_level_above_the_conduction_band_bottom_eV": {"300 K": [-0.12, -0.06, 0.0, 0.12], "600 K": [-0.3, -0.18, -0.06, 0.1], "900 K": [-0.51, -0.33, -0.15, 0.06]}, "conductivity_mass_in_electron_masses": {"300 K": [1.8, 1.8, 1.9, 2.3], "600 K": [2.3, 2.3, 2.3, 2.9], "900 K": [3.0, 3.0, 3.0, 3.8]}, "seebeck_mass_in_electron_masses": {"300 K": [2.6, 2.6, 2.6, 2.0], "600 K": [2.2, 2.2, 2.2, 1.7], "900 K": [1.9, 1.9, 1.9, 1.6]}, "highest_power_factor_over_relaxation_time_1e10_W_per_m_K2_s": {"300 K": 8.7, "600 K": 14, "900 K": 15}, "doping_at_that_power_factor_per_cm3": {"300 K": 2e+20, "600 K": 4e+20, "900 K": 5e+20}, "seebeck_coefficient_at_that_power_factor_microvolt_per_K": {"300 K": -160, "600 K": -183, "900 K": -192}, "gap_of_these_bands_eV": 4.85}, "ground_state": {"method": "r²SCAN", "program": "dft", "energy_above_hull_meV_per_atom": 28, "magnetic_order": "none"}, "notes_on_the_results": {"notes": ["The bands have a gap of 4.85 eV, against a gap of 4.85 eV without spin–orbit coupling.", "Within 0.3 eV of their bottom, the conduction bands have minima at a point near k = (0.25, 0.13, 0.12) (2 valleys), at the zone-boundary point k = (0, 0.5, 0.5) (one valley, 0.21 eV higher) and at the zone-boundary point k = (0, 0, 0.5) (one valley, 0.26 eV higher). Here k is in the reciprocal axes of the conventional cell. Valleys with a barrier of under 15 meV between them count as one. Where two bands cross, the interpolation can make the crossing look like a valley.", "The sums count the calculated bands' states within 1.2 eV of the band edges, with BoltzTraP2's limit on the Fermi function's argument (fd._FD_XMAX) set to 60. For the second set, our script finds the mean squared velocity at each energy in bins of 0.005 meV, on up to eight randomly shifted k-meshes.", "BoltzTraP2 interpolated the bands from 1,172 k-points that symmetry leaves distinct, and misses further points near the edges by about 1 meV. The crystal's lattice planes lie up to 8.9 Å apart, so each k-point near a band edge was put on a line of 16 across the zone, at right angles to those planes. As a check, the sums were repeated with lines of half as many, and with a Fourier series that is smoother from one line to the next, each time with other random shifts. That changes the given tables of Seebeck coefficients and conductivities by 1% or less, with a coefficient's size taken as at least 86 μV/K and at most 500.", "The remaining notes are on the crystal's structure and ground state.", "The crystal lies 28 meV per atom above another structure of this formula, one from the Materials Project in space group R-3c."]}, "run_times": {"this_property": ["r²SCAN+SOC single point with band energies, 2 runs (28 atoms, 40 k-points): 53 s (bands at 62 k-points) and 2.1 min (bands at 160 k-points) on 16 vCPUs (AMD EPYC).", "r²SCAN+SOC single point with band energies, 5 runs (28 atoms, 40 k-points): from 4.7 min to 12 min (both of those: bands at 198 k-points) on 16 vCPUs (Intel Xeon), summing to 35 min.", "BoltzTraP2, band interpolation and Boltzmann transport, 3 runs (28 atoms, 21 bands): from 30 s (588 irreducible k-points) to 44 s (1,172 irreducible k-points) on 4 vCPUs (AMD EPYC), summing to 1.9 min.", "BoltzTraP2, band interpolation and search for valleys (28 atoms, 21 bands, 186 irreducible k-points): 2 s on 4 vCPUs (Intel Xeon).", "Together these used 10 vCPU-hours."]}}